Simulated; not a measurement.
{"subject": "A step of wet etching: the In–Sb bond of In(OH)₂(H₂O)–SbH₂, attacked in water by HBr, with 3 further water molecules", "context": "The cluster is a free molecule that stands for one site of InSb, with no lattice to hold it. A metal starts with at most four neighbours here, fewer than it has in many solids, and so may react far more easily than its film. Its levels include its uptake of water, which is taken to be fast, so they aren't like for like with a nonmetal's. It can take up only the case's own few waters, which it shares with any second metal, so it may still have too few. The etchant is met in hydrobromic acid. Clusters and etchants are crossed systematically, so this needn't be a workable etch, and one step's rate isn't a film's etch rate.", "cluster_smiles": "[OH][In:1]([OH])(<-[OH2])[SbH2:2]", "etchant_smiles": "[BrH:3]", "numbered_atoms": "1 is the centre, 2 leaves it, and 3 or an atom like it attacks. Protons on N, O, S and halogens are free to move, so the names are of the starting forms.", "total_charge": 0, "method": {"search": "A learned potential (OrbMol-v2), with a correction for the solvent that we fitted to DFT, searched at random for the complexes, intermediates and saddles, with protons passing directly or by way of the other molecules. It kept only paths on which the named etchant breaks the named bond, though a water may bind the centre too, and which leave the cluster's other bonds whole. So an attack by another of the molecules, on another bond or on a capping group may be faster. Most of that search ran on a quicker network that we taught to copy the potential, which then refined the lowest. A second search tried more of the waters on each metal, and other ways of sharing them and their protons, at the minima and saddles of the likelier paths, and a third did so again at those that then seemed to decide the barrier. DFT converged those that seemed clearly lower, and ωB97M-V chose among them. B3LYP-D4 binds each of a metal's ligands about 10 kJ/mol more weakly than ωB97M-V. That, and its liking for H₃O⁺, were then allowed for in choosing those forms, the paths and the side wells. All structures are closed shells, so no path by way of radicals, or of the solid's own electrons and holes, was searched.", "structures_and_vibrations": "B3LYP-D4 in PySCF, in a C-PCM continuum of water with SMD's radii (but at least 2 Å for metals), then converged the lowest candidates, followed each saddle downhill to both its ends by relaxations in short steps, and gave the vibrations, by differences of its forces. Its basis is def2-SVP on H to F, and def2-TZVP on heavier atoms without the main groups' f functions, with diffuse functions on N, chalcogens and halogens. Every structure, vibration and energy here is from DFT or beyond. ", "energies": "Final energies are single points by PySCF, in the def2-TZVPD basis with density fitting, in SMD's continuum of water at 25 °C, with SMD18's radii for Br and I and at least 2 Å for each metal. Elements past Kr have def2's scalar-relativistic core potentials, and there is no other relativity, no spin–orbit coupling and no counterpoise correction. The second continuum is C-PCM, with 1.2 times the van der Waals radii (1.32 Å for H, and at least 2.4 Å for metals) and no surface tensions. The values in a vacuum are on the same structures. There most ions with two or more negative charges don't bind their last electrons, which only the basis holds in. CCSD(T) is a composite estimate of its basis limit in a vacuum, with ωB97M-V's solvation energy added: Hartree–Fock in quadruple zeta, MP2's correlation extrapolated from triple and quadruple zeta (both by PySCF), and Psi4's DLPNO-CCSD(T) less its local MP2 in triple zeta, with its normal cut-offs, but for a tight one on pairs and looser ones on triples. The bases are jun-cc-pV(n+d)Z for H, B to F and Al to Cl, cc-pwCVnZ for the d block, and aug-cc-pwCVnZ less its highest diffuse shell for the heavier p block, with core potentials from Cu on. The d block's outer cores and the heavier p block's d shells are correlated, and other cores are frozen. On 14 small reactions of ours, the local approximation was 0.014 eV (0.6% of their mean size) from canonical CCSD(T) on average, and at most 0.04 eV (3%), and bound every complex a little too weakly.", "charges_and_bond_orders": "Charges, Wiberg's bond orders (both in intrinsic atomic orbitals) and frontier levels are ωB97M-V's in SMD. Atoms are numbered by their lines in that point's own structure, and angles are in degrees.", "free_energies": "A free energy adds to each method's energy the zero-point and thermal terms of a rigid rotor and harmonic oscillator, with Grimme's free-rotor entropy for soft modes, at 1 mol/L. Each state is the lowest arrangement that was found for it, with no symmetry number or entropy of conformers, so values are for one bond. Changes of conformer and of hydrogen bonds, the moves of protons away from an intermediate's centre or within the reactants' and products' complexes, and a metal's uptake of water are all taken to be fast.", "barriers_and_rates": "The barrier is the largest rise in free energy along the path, from the separate reactants, their complex, or any intermediate that is reached before that rise's top. B3LYP-D4, with estimated thermal terms, judges which minima off the path are so reached. But where such a minimum seemed deep enough to raise the barrier, and its way in lay within about 30 kJ/mol of that top, ωB97M-V at 25 °C settles it for all methods. Every method's barrier is along the path that is lowest by ωB97M-V, which needn't be its own lowest. Rates are Eyring's, with no tunnelling or recrossing. The continuum is that of pure water at 25 °C at every temperature, which is a rough stand-in for a hot or concentrated bath, and its own entropy is counted in the energy. Bringing molecules together costs a gas's entropy here, so a barrier from the separate reactants probably grows too fast with temperature, by roughly 15 kJ/mol in 100 K, and these rates give no reliable activation energy."}, "known_errors": "These calculations missed their check against measurements, in every method. On 31 measured rates of molecules in water, ωB97M-V's barriers are 13 kJ/mol (17%) off on average, which is over a hundredfold in rate. It orders 49 of 53 clearly different pairs of molecules' rates rightly, but its differences are about as far off as the measured ones are large. Against 19 etch rates of Si, Ge and their compounds, each taken as one site's barrier, it's 27 kJ/mol (30%) off, and orders only 16 of 21 clear pairs rightly, so it doesn't predict selectivities. Its 22 activation energies are 30 kJ/mol (51%) too low on average. No molecule tested an oxidation, fluoride's attack on Si, or any bond of Si or Ge but Si–O, and nothing tested HfO₂, ZrO₂, a low-k film or any III–V compound but AlN. For metals, ωB97M-V's barriers are 15 kJ/mol (29%) too low on average for eight exchanges on dissolved Al and Ga. Against nine etch rates of metals' oxides they are 44 (54%) too low, and order only 8 of 14 clear pairs rightly. In our own tests, three new searches in place of the one, with an earlier and less thorough way of following them up, moved 102 barriers by 4 kJ/mol (6%) on average, 13 of them by over 10, and by at most 26. Converging and vibrating the structures again in a triple-zeta basis on every atom moved 21 smaller cases' barriers by 1.2 kJ/mol (1.4%) on average, and by at most 4. The forces leave out the grid's response. Adding it, on a finer grid, moved 34 structures' free energies by 0.3 kJ/mol on average (0.4% of a typical barrier), and by at most 3.", "separate_reactants": {"about": "The zero of every level is the cluster alone at 1 mol/L, and the etchant together with its waters at 1 mol/L, each in the continuum. That leaves out the coming together of Br⁻ and H₃O⁺ from a dilute bath, whose free energy is +25 kJ/mol by ωB97M-V at 1 mol/L, from three waters round each. Its metal has taken up no more water there, so the other levels include any that it then binds.", "cluster": {"centre": "In2", "centre's_charge": 1.25, "centre's_neighbours": [{"atoms": "In2–Sb5", "group": "SbH₂, which leaves", "length_ang": 2.779, "bond_order": 0.98, "charge": 0.1}, {"atoms": "In2–O1", "group": "OH₂", "length_ang": 2.359, "bond_order": 0.22, "charge": -0.73, "hydrogen_bonds_accepted": 0, "angle_from_the_leaving_atom": 110}, {"atoms": "In2–O3", "group": "OH", "length_ang": 2.087, "bond_order": 0.55, "charge": -1.02, "hydrogen_bonds_accepted": 0, "angle_from_the_leaving_atom": 129}, {"atoms": "In2–O4", "group": "OH", "length_ang": 2.087, "bond_order": 0.55, "charge": -1.03, "hydrogen_bonds_accepted": 0, "angle_from_the_leaving_atom": 123}], "highest_filled_eV": -8.595, "lowest_empty_eV": 0.283}, "etchant_with_its_waters": {"molecules": "Br⁻ + H₃O⁺ + 2 H₂O", "highest_filled_eV": -9.061}}, "mechanism": "binding first: the metal takes a new group, beside its waters or in place of one, and the bond breaks afterwards", "lowest_path_found": [{"point": "the reactants' complex", "molecules": "InSbH₉O₄⁺ + Br⁻ + 2 H₂O", "free_energy_at_25_C_kJ_per_mol": {"ωB97M-V": -60.1, "PBE0-D3(BJ)": -55.9, "r²SCAN-D4": -58.8, "LC-ωPBE-D3(BJ)": -53.5, "ωB97M-V in C-PCM": -72.7}, "energy_without_thermal_terms_by_ωB97M-V_kJ_per_mol": -131.2, "centre": "In2", "centre's_charge": 1.2, "centre's_neighbours": [{"atoms": "In2–Sb5", "group": "SbH₂, which leaves", "length_ang": 2.772, "bond_order": 1.02, "charge": 0.15}, {"atoms": "In2–O1", "group": "OH", "length_ang": 2.085, "bond_order": 0.53, "charge": -0.94, "hydrogen_bonds_accepted": 1, "angle_from_the_leaving_atom": 141}, {"atoms": "In2–O3", "group": "OH₂", "length_ang": 2.279, "bond_order": 0.29, "charge": -0.74, "hydrogen_bonds_accepted": 0, "angle_from_the_leaving_atom": 118}, {"atoms": "In2–O7", "group": "OH₂", "length_ang": 2.377, "bond_order": 0.24, "charge": -0.74, "hydrogen_bonds_accepted": 0, "angle_from_the_leaving_atom": 102}, {"atoms": "In2–O9", "group": "OH₂", "length_ang": 2.421, "bond_order": 0.22, "charge": -0.74, "hydrogen_bonds_accepted": 0, "angle_from_the_leaving_atom": 99}]}, {"point": "saddle 1", "what": "Between the two ends of its descents, In2–Br6 forms.", "unstable_mode_per_cm": "30i", "that_mode_mostly_changes": ["In2–Br6"], "free_energy_at_25_C_kJ_per_mol": {"ωB97M-V": -44.6, "PBE0-D3(BJ)": -36.0, "r²SCAN-D4": -40.2, "LC-ωPBE-D3(BJ)": -36.4, "ωB97M-V in C-PCM": -69.1}, "energy_without_thermal_terms_by_ωB97M-V_kJ_per_mol": -113.2, "centre": "In2", "centre's_charge": 1.12, "centre's_neighbours": [{"atoms": "In2–Sb5", "group": "SbH₂, which leaves", "length_ang": 2.773, "bond_order": 1.0, "charge": 0.15}, {"atoms": "In2–O1", "group": "OH₂", "length_ang": 2.299, "bond_order": 0.27, "charge": -0.74, "hydrogen_bonds_accepted": 0, "angle_from_the_leaving_atom": 112}, {"atoms": "In2–O4", "group": "OH₂", "length_ang": 2.506, "bond_order": 0.17, "charge": -0.74, "hydrogen_bonds_accepted": 0, "angle_from_the_leaving_atom": 95}, {"atoms": "In2–Br6", "group": "Br", "length_ang": 3.333, "bond_order": 0.24, "charge": -0.77, "hydrogen_bonds_accepted": 2, "angle_from_the_leaving_atom": 90}, {"atoms": "In2–O7", "group": "OH", "length_ang": 2.086, "bond_order": 0.52, "charge": -0.94, "hydrogen_bonds_accepted": 1, "angle_from_the_leaving_atom": 150}, {"atoms": "In2–O8", "group": "OH₂", "length_ang": 2.379, "bond_order": 0.23, "charge": -0.75, "hydrogen_bonds_accepted": 0, "angle_from_the_leaving_atom": 102}]}, {"point": "intermediate 1", "what": "an intermediate with the bond whole, and a new group other than water on the metal", "molecules": "InSbH₅O₂Br + 4 H₂O", "free_energy_at_25_C_kJ_per_mol": {"ωB97M-V": -73.9, "PBE0-D3(BJ)": -81.3, "r²SCAN-D4": -75.7, "LC-ωPBE-D3(BJ)": -75.3, "ωB97M-V in C-PCM": -91.4}, "energy_without_thermal_terms_by_ωB97M-V_kJ_per_mol": -138.7, "centre": "In2", "centre's_charge": 1.03, "centre's_neighbours": [{"atoms": "In2–Sb5", "group": "SbH₂, which leaves", "length_ang": 2.783, "bond_order": 0.99, "charge": 0.15}, {"atoms": "In2–O1", "group": "OH₂", "length_ang": 2.227, "bond_order": 0.33, "charge": -0.77, "hydrogen_bonds_accepted": 0, "angle_from_the_leaving_atom": 110}, {"atoms": "In2–O3", "group": "OH", "length_ang": 2.119, "bond_order": 0.46, "charge": -0.89, "hydrogen_bonds_accepted": 2, "angle_from_the_leaving_atom": 123}, {"atoms": "In2–Br6", "group": "Br", "length_ang": 2.618, "bond_order": 0.72, "charge": -0.51, "hydrogen_bonds_accepted": 0, "angle_from_the_leaving_atom": 124}], "imaginary_modes_counted_as_real_per_cm": ["32i"]}, {"point": "saddle 2", "what": "Between the two ends of its descents, H20 moves from O8 to Sb5.", "unstable_mode_per_cm": "728i", "that_mode_mostly_changes": ["O8–H20", "Sb5–H20"], "free_energy_at_25_C_kJ_per_mol": {"ωB97M-V": 59.2, "PBE0-D3(BJ)": 47.0, "r²SCAN-D4": 49.8, "LC-ωPBE-D3(BJ)": 41.8, "ωB97M-V in C-PCM": 61.5}, "energy_without_thermal_terms_by_ωB97M-V_kJ_per_mol": 0.0, "centre": "In2", "centre's_charge": 1.16, "centre's_neighbours": [{"atoms": "In2–Sb5", "group": "SbH₃, which leaves", "length_ang": 2.776, "bond_order": 0.79, "charge": 0.41}, {"atoms": "In2–O1", "group": "OH", "length_ang": 2.103, "bond_order": 0.48, "charge": -0.95, "hydrogen_bonds_accepted": 1, "angle_from_the_leaving_atom": 109}, {"atoms": "In2–O3", "group": "OH", "length_ang": 2.091, "bond_order": 0.52, "charge": -0.96, "hydrogen_bonds_accepted": 1, "angle_from_the_leaving_atom": 109}, {"atoms": "In2–Br6", "group": "Br", "length_ang": 2.588, "bond_order": 0.76, "charge": -0.48, "hydrogen_bonds_accepted": 0, "angle_from_the_leaving_atom": 120}], "other_changing_bonds": [{"atoms": "Sb5–H20", "length_ang": 1.811, "bond_order": 0.73}, {"atoms": "O8–H20", "length_ang": 1.476, "bond_order": 0.22}]}, {"point": "intermediate 2", "what": "an intermediate with the bond whole, and a new group other than water on the metal", "molecules": "InSbH₉O₄Br + 2 H₂O", "free_energy_at_25_C_kJ_per_mol": {"ωB97M-V": -0.3, "PBE0-D3(BJ)": 14.2, "r²SCAN-D4": 1.4, "LC-ωPBE-D3(BJ)": -7.8, "ωB97M-V in C-PCM": -14.0}, "energy_without_thermal_terms_by_ωB97M-V_kJ_per_mol": -58.1, "centre": "In2", "centre's_charge": 1.27, "centre's_neighbours": [{"atoms": "In2–Sb5", "group": "SbH₃, which leaves", "length_ang": 3.095, "bond_order": 0.42, "charge": 0.51}, {"atoms": "In2–O1", "group": "OH₂", "length_ang": 2.296, "bond_order": 0.26, "charge": -0.74, "hydrogen_bonds_accepted": 0, "angle_from_the_leaving_atom": 168}, {"atoms": "In2–O3", "group": "OH₂", "length_ang": 2.33, "bond_order": 0.24, "charge": -0.75, "hydrogen_bonds_accepted": 0, "angle_from_the_leaving_atom": 87}, {"atoms": "In2–O4", "group": "OH", "length_ang": 2.108, "bond_order": 0.49, "charge": -0.94, "hydrogen_bonds_accepted": 1, "angle_from_the_leaving_atom": 91}, {"atoms": "In2–Br6", "group": "Br", "length_ang": 2.664, "bond_order": 0.65, "charge": -0.55, "hydrogen_bonds_accepted": 0, "angle_from_the_leaving_atom": 95}, {"atoms": "In2–O8", "group": "OH", "length_ang": 2.105, "bond_order": 0.49, "charge": -0.94, "hydrogen_bonds_accepted": 1, "angle_from_the_leaving_atom": 89}], "imaginary_modes_counted_as_real_per_cm": ["61i"]}, {"point": "saddle 3", "what": "Between the two ends of its descents, In2–Sb5 breaks.", "unstable_mode_per_cm": "34i", "that_mode_mostly_changes": ["In2–Sb5"], "free_energy_at_25_C_kJ_per_mol": {"ωB97M-V": 17.6, "PBE0-D3(BJ)": 25.3, "r²SCAN-D4": 20.5, "LC-ωPBE-D3(BJ)": 9.4, "ωB97M-V in C-PCM": 6.8}, "energy_without_thermal_terms_by_ωB97M-V_kJ_per_mol": -39.8, "centre": "In2", "centre's_charge": 1.35, "centre's_neighbours": [{"atoms": "In2–Sb5", "group": "SbH₃, which leaves", "length_ang": 3.427, "bond_order": 0.26, "charge": 0.44}, {"atoms": "In2–O1", "group": "OH", "length_ang": 2.086, "bond_order": 0.52, "charge": -0.95, "hydrogen_bonds_accepted": 1, "angle_from_the_leaving_atom": 165}, {"atoms": "In2–O3", "group": "OH", "length_ang": 2.065, "bond_order": 0.55, "charge": -0.93, "hydrogen_bonds_accepted": 1, "angle_from_the_leaving_atom": 74}, {"atoms": "In2–O4", "group": "OH₂", "length_ang": 2.206, "bond_order": 0.32, "charge": -0.75, "hydrogen_bonds_accepted": 0, "angle_from_the_leaving_atom": 75}, {"atoms": "In2–Br6", "group": "Br", "length_ang": 2.55, "bond_order": 0.81, "charge": -0.44, "hydrogen_bonds_accepted": 0, "angle_from_the_leaving_atom": 86}]}, {"point": "the products' complex", "molecules": "InH₆O₄Br + SbH₃ + 2 H₂O", "free_energy_at_25_C_kJ_per_mol": {"ωB97M-V": -14.2, "PBE0-D3(BJ)": 1.9, "r²SCAN-D4": -8.7, "LC-ωPBE-D3(BJ)": -18.9, "ωB97M-V in C-PCM": -21.3}, "energy_without_thermal_terms_by_ωB97M-V_kJ_per_mol": -68.0, "centre": "In2", "centre's_charge": 1.39, "centre's_neighbours": [{"atoms": "In2–Sb5", "group": "SbH₃, which leaves", "length_ang": 4.162, "bond_order": 0.05, "charge": 0.35}, {"atoms": "In2–O1", "group": "OH₂", "length_ang": 2.322, "bond_order": 0.26, "charge": -0.74, "hydrogen_bonds_accepted": 0}, {"atoms": "In2–O3", "group": "OH₂", "length_ang": 2.319, "bond_order": 0.26, "charge": -0.74, "hydrogen_bonds_accepted": 0}, {"atoms": "In2–O4", "group": "OH", "length_ang": 2.073, "bond_order": 0.53, "charge": -0.94, "hydrogen_bonds_accepted": 1}, {"atoms": "In2–Br6", "group": "Br", "length_ang": 2.56, "bond_order": 0.78, "charge": -0.47, "hydrogen_bonds_accepted": 0}, {"atoms": "In2–O8", "group": "OH", "length_ang": 2.071, "bond_order": 0.53, "charge": -0.94, "hydrogen_bonds_accepted": 1}]}], "barrier": {"at_25_C_kJ_per_mol": {"ωB97M-V": 133.2, "PBE0-D3(BJ)": 128.4, "r²SCAN-D4": 125.5, "LC-ωPBE-D3(BJ)": 117.1, "ωB97M-V in C-PCM": 152.9}, "range_over_the_methods_kJ_per_mol": 35.8, "that_range_as_percent_of_ωB97M-V's_barrier": 27, "by_ωB97M-V_it_runs": "from intermediate 1 to saddle 2", "its_parts_by_ωB97M-V_kJ_per_mol": {"energy_in_a_vacuum": 180.1, "the_continuum": -41.4, "zero_point_energy": -12.3, "thermal_enthalpy": -3.9, "minus_T_times_entropy": 10.7}, "the_same_rise_by_the_structures'_B3LYP-D4_kJ_per_mol": 136.1}, "rates": [{"celsius": 25, "barrier_by_ωB97M-V_kJ_per_mol": 133.2, "log10_of_the_rate_per_second_with_1_mol_per_L_of_etchant_with_its_parts_together": {"ωB97M-V": -10.5, "PBE0-D3(BJ)": -9.7, "r²SCAN-D4": -9.2, "LC-ωPBE-D3(BJ)": -7.7, "ωB97M-V in C-PCM": -14.0}}, {"celsius": 80, "barrier_by_ωB97M-V_kJ_per_mol": 134.6, "log10_of_the_rate_per_second_with_1_mol_per_L_of_etchant_with_its_parts_together": {"ωB97M-V": -7.0, "PBE0-D3(BJ)": -6.3, "r²SCAN-D4": -5.9, "LC-ωPBE-D3(BJ)": -4.7, "ωB97M-V in C-PCM": -10.0}}], "another_path": {"mechanism": "binding first: the metal takes a new group, beside its waters or in place of one, and the bond breaks afterwards", "points": ["the reactants' complex", {"point": "saddle 4", "what": "Between the two ends of its descents, H16 moves from Br6 to Sb5.", "unstable_mode_per_cm": "534i", "that_mode_mostly_changes": ["Br6–H16", "Sb5–H16"], "free_energy_at_25_C_kJ_per_mol": {"ωB97M-V": 72.0, "PBE0-D3(BJ)": 56.2, "r²SCAN-D4": 55.9, "LC-ωPBE-D3(BJ)": 59.0, "ωB97M-V in C-PCM": 79.7}, "energy_without_thermal_terms_by_ωB97M-V_kJ_per_mol": 25.7, "centre": "In2", "centre's_charge": 1.33, "centre's_neighbours": [{"atoms": "In2–Sb5", "group": "SbH₃, which leaves", "length_ang": 2.76, "bond_order": 0.87, "charge": 0.4}, {"atoms": "In2–O1", "group": "OH", "length_ang": 2.082, "bond_order": 0.55, "charge": -0.96, "hydrogen_bonds_accepted": 1, "angle_from_the_leaving_atom": 127}, {"atoms": "In2–O3", "group": "OH", "length_ang": 2.077, "bond_order": 0.55, "charge": -0.94, "hydrogen_bonds_accepted": 1, "angle_from_the_leaving_atom": 127}, {"atoms": "In2–O4", "group": "OH₂", "length_ang": 2.248, "bond_order": 0.3, "charge": -0.76, "hydrogen_bonds_accepted": 0, "angle_from_the_leaving_atom": 104}], "other_changing_bonds": [{"atoms": "Sb5–H16", "length_ang": 1.91, "bond_order": 0.59}, {"atoms": "Br6–H16", "length_ang": 1.793, "bond_order": 0.38}]}, {"point": "intermediate 3", "what": "an intermediate with the bond whole, and no new group other than water on the metal", "molecules": "InSbH₁₁O₅⁺ + Br⁻ + H₂O", "free_energy_at_25_C_kJ_per_mol": {"ωB97M-V": 17.9, "PBE0-D3(BJ)": 35.9, "r²SCAN-D4": 23.3, "LC-ωPBE-D3(BJ)": 11.0, "ωB97M-V in C-PCM": 15.8}, "energy_without_thermal_terms_by_ωB97M-V_kJ_per_mol": -38.6, "centre": "In2", "centre's_charge": 1.42, "centre's_neighbours": [{"atoms": "In2–Sb5", "group": "SbH₃, which leaves", "length_ang": 2.951, "bond_order": 0.53, "charge": 0.56}, {"atoms": "In2–O1", "group": "OH₂", "length_ang": 2.334, "bond_order": 0.25, "charge": -0.72, "hydrogen_bonds_accepted": 0, "angle_from_the_leaving_atom": 88}, {"atoms": "In2–O3", "group": "OH", "length_ang": 2.11, "bond_order": 0.49, "charge": -0.95, "hydrogen_bonds_accepted": 1, "angle_from_the_leaving_atom": 98}, {"atoms": "In2–O4", "group": "OH₂", "length_ang": 2.292, "bond_order": 0.28, "charge": -0.74, "hydrogen_bonds_accepted": 0, "angle_from_the_leaving_atom": 88}, {"atoms": "In2–O7", "group": "OH₂", "length_ang": 2.318, "bond_order": 0.25, "charge": -0.72, "hydrogen_bonds_accepted": 0, "angle_from_the_leaving_atom": 167}, {"atoms": "In2–O8", "group": "OH", "length_ang": 2.086, "bond_order": 0.55, "charge": -1.01, "hydrogen_bonds_accepted": 0, "angle_from_the_leaving_atom": 99}], "imaginary_modes_counted_as_real_per_cm": ["56i"]}, {"point": "saddle 5", "what": "Between the two ends of its descents, In2–Br6 forms.", "unstable_mode_per_cm": "54i", "that_mode_mostly_changes": ["In2–Br6"], "free_energy_at_25_C_kJ_per_mol": {"ωB97M-V": 32.0, "PBE0-D3(BJ)": 46.9, "r²SCAN-D4": 42.5, "LC-ωPBE-D3(BJ)": 20.5, "ωB97M-V in C-PCM": 36.6}, "energy_without_thermal_terms_by_ωB97M-V_kJ_per_mol": -21.5, "centre": "In2", "centre's_charge": 1.31, "centre's_neighbours": [{"atoms": "In2–Sb5", "group": "SbH₃, which leaves", "length_ang": 2.863, "bond_order": 0.62, "charge": 0.58}, {"atoms": "In2–O1", "group": "OH₂", "length_ang": 2.329, "bond_order": 0.25, "charge": -0.74, "hydrogen_bonds_accepted": 0, "angle_from_the_leaving_atom": 89}, {"atoms": "In2–O3", "group": "OH₂", "length_ang": 2.335, "bond_order": 0.25, "charge": -0.74, "hydrogen_bonds_accepted": 0, "angle_from_the_leaving_atom": 88}, {"atoms": "In2–O4", "group": "OH", "length_ang": 2.086, "bond_order": 0.54, "charge": -1.02, "hydrogen_bonds_accepted": 0, "angle_from_the_leaving_atom": 105}, {"atoms": "In2–Br6", "group": "Br", "length_ang": 3.206, "bond_order": 0.26, "charge": -0.67, "hydrogen_bonds_accepted": 2, "angle_from_the_leaving_atom": 75}, {"atoms": "In2–O8", "group": "OH", "length_ang": 2.067, "bond_order": 0.57, "charge": -1.0, "hydrogen_bonds_accepted": 0, "angle_from_the_leaving_atom": 152}], "other_imaginary_modes_counted_as_real_per_cm": ["17i"]}, "intermediate 2", "saddle 3", "the products' complex"], "barrier_at_25_C_kJ_per_mol": {"ωB97M-V": 145.9, "PBE0-D3(BJ)": 137.5, "r²SCAN-D4": 131.6, "LC-ωPBE-D3(BJ)": 134.3, "ωB97M-V in C-PCM": 171.1}}, "net_reaction": {"about": "That bond's reaction with the neutral reagent, between separate molecules in the continuum with no explicit water, each at 1 mol/L but for water, which is pure. Against eight measured equilibria, ωB97M-V's net reactions are 28 kJ/mol (109%) too favourable for the four in which HF replaces a borate's OH, and 6 (47%) off on average for the rest.", "smiles": "Br + [OH][In]([OH])(<-[OH2])[SbH2] >> [OH][In]([OH])(<-[OH2])[Br] + [SbH3]", "free_energy_at_25_C_kJ_per_mol": {"ωB97M-V": -49.0, "PBE0-D3(BJ)": -42.6, "r²SCAN-D4": -46.9, "LC-ωPBE-D3(BJ)": -51.9, "CCSD(T)": -49.1, "ωB97M-V in C-PCM": -48.5}, "energy_without_thermal_terms_by_ωB97M-V_kJ_per_mol": -46.6}, "other_saddles_or_held_points": {"about": "These are the structures' own B3LYP-D4 energies, with no thermal terms, above the reactants' complex. None is on the paths above.", "list": [{"between": ["the products' complex", "intermediate 3"], "is_a_saddle": true, "energy_kJ_per_mol": 118.3, "changing_bonds_ang": ["In–Br 3.29"]}]}, "starts_in_the_search": 9275, "doubts": ["Some of these results are doubtful; see the notes after them."], "series": ["In(OH)₂(H₂O) bound to an element of group V, in which what changes is the group that leaves", "M(OH)₂(H₂O)–SbH₂, in which what changes is the element M", "In(OH)₂(H₂O)–SbH₂ with each etchant"], "structures_ang": {"the separate cluster": ["O -1.112 -1.360 -0.042", "In -0.034 0.737 -0.012", "O -0.650 1.147 -1.964", "O -1.577 1.599 1.098", "Sb 2.546 0.442 0.978", "H -0.655 -2.000 -0.615", "H 0.086 0.996 -2.576", "H -1.125 -1.775 0.838", "H -2.349 1.727 0.526", "H 1.992 -0.805 2.027", "H 2.879 -0.708 -0.257"], "the reactants' complex": ["O 1.725 1.111 0.131", "In -0.062 0.988 -0.935", "O -0.955 -0.920 -0.066", "O -0.707 -0.296 2.564", "Sb -1.490 2.329 -2.897", "Br 1.324 -3.287 -0.386", "O -0.976 1.932 1.046", "O 1.853 -0.832 1.954", "O 1.101 -0.617 -2.325", "H 2.472 1.002 -0.475", "H -1.043 -0.824 0.916", "H -0.351 -1.694 -0.186", "H 0.258 -0.544 2.514", "H -2.928 2.116 -1.978", "H -1.753 0.835 -3.707", "H -0.959 1.242 1.755", "H -1.912 2.158 0.922", "H 1.778 -1.639 1.406", "H -1.054 -0.640 3.400", "H 1.854 -0.092 1.277", "H 1.266 -1.461 -1.838", "H 0.560 -0.868 -3.092"], "saddle 1": ["O -0.776 -0.530 -1.499", "In -0.639 -0.457 0.795", "O 2.556 1.366 -1.050", "O 0.248 -2.716 0.169", "Sb -2.937 -1.422 2.012", "Br -0.171 1.631 3.351", "O 1.400 -0.023 0.870", "O -1.255 1.781 0.273", "O 0.154 1.926 -2.063", "H -0.220 -1.242 -1.855", "H 2.143 0.803 -0.323", "H 1.066 -2.911 0.655", "H -0.387 -3.387 0.470", "H -2.940 -2.797 0.974", "H -1.975 -2.264 3.162", "H 1.488 0.541 1.659", "H 3.100 0.757 -1.570", "H -0.912 2.260 1.054", "H -0.439 0.318 -1.893", "H -0.744 2.086 -0.515", "H 0.127 2.473 -2.862", "H 1.113 1.807 -1.815"], "intermediate 1": ["O 0.303 1.443 0.822", "In -0.908 -0.347 1.362", "O -0.667 -1.258 -0.537", "O 1.934 -1.519 -1.063", "Sb 0.035 -1.475 3.725", "Br -3.247 0.805 1.121", "O 2.794 0.575 0.423", "O -1.296 0.266 -2.616", "O -0.437 2.562 -1.477", "H 0.026 1.891 -0.031", "H -1.103 -2.124 -0.548", "H 0.947 -1.450 -0.903", "H 2.050 -1.363 -2.012", "H -1.411 -1.023 4.538", "H -0.655 -2.986 3.277", "H 2.562 -0.221 -0.126", "H 3.184 0.220 1.236", "H -1.117 -0.344 -1.841", "H 1.260 1.175 0.701", "H -2.255 0.233 -2.750", "H -0.814 1.773 -1.952", "H -1.185 3.166 -1.350"], "saddle 2": ["O 2.288 0.627 -1.261", "In 2.149 0.128 0.777", "O 1.709 -1.915 0.721", "O -0.217 0.468 -2.099", "Sb -0.012 1.471 1.888", "Br 4.507 0.435 1.799", "O -2.849 -1.259 0.381", "O -2.264 1.264 -0.453", "O -0.532 -2.016 -0.796", "H 2.670 1.513 -1.362", "H 0.289 -2.028 -0.231", "H -0.242 0.526 -3.065", "H 0.747 0.595 -1.832", "H -0.439 0.761 3.356", "H 0.487 2.993 2.417", "H 2.433 -2.404 0.302", "H -2.768 -1.285 1.346", "H -1.984 -1.615 0.037", "H -1.560 1.053 -1.120", "H -1.379 1.520 0.701", "H -0.436 -1.204 -1.341", "H -2.595 0.371 -0.164"], "intermediate 2": ["O -2.368 0.728 -0.137", "In -0.339 -0.251 -0.584", "O 0.256 0.843 1.385", "O 0.343 1.558 -1.425", "Sb 2.525 -1.423 -0.588", "Br -1.043 -1.392 -2.886", "O 0.461 -1.375 2.874", "O -0.937 -1.818 0.687", "O -1.852 3.028 -1.378", "H -3.137 0.250 -0.485", "H 1.084 1.339 1.280", "H 0.429 0.153 2.083", "H -0.101 -1.687 2.102", "H 3.585 -1.229 -1.905", "H 2.760 -3.097 -0.403", "H 3.630 -0.947 0.614", "H 0.638 1.395 -2.334", "H -0.114 -1.419 3.653", "H -0.949 2.590 -1.450", "H -0.767 -2.667 0.250", "H -2.375 1.632 -0.564", "H -1.729 3.788 -0.790"], "saddle 3": ["O 0.665 -2.589 0.792", "In -0.003 -0.724 1.446", "O 1.613 0.429 0.873", "O -1.752 -0.594 0.109", "Sb -1.048 2.532 1.675", "Br -0.848 -0.986 3.837", "O -0.674 -0.213 -2.191", "O 0.835 -2.474 -1.874", "O 0.949 1.810 -1.327", "H 0.069 -3.299 1.075", "H 2.347 -0.169 0.657", "H -2.236 -1.437 0.078", "H -1.398 -0.432 -0.843", "H -2.124 3.109 2.876", "H 0.057 3.819 1.894", "H 1.776 -2.389 -2.090", "H -0.074 0.548 -1.983", "H -0.083 -1.008 -2.181", "H -1.878 3.315 0.401", "H 0.800 -2.552 -0.876", "H 1.753 1.978 -1.840", "H 1.253 1.325 -0.508"], "the products' complex": ["O 2.039 -0.131 -2.070", "In -0.209 0.130 -1.552", "O -2.348 0.481 -0.728", "O -0.232 -1.740 -0.656", "Sb 0.612 -0.162 2.518", "Br -0.961 0.115 -3.999", "O -2.458 -1.723 0.779", "O 0.373 1.961 -0.778", "O 2.910 1.505 -0.123", "H 2.327 -1.058 -2.030", "H -2.567 -0.286 -0.124", "H -3.056 0.517 -1.391", "H -2.247 -1.512 1.703", "H -0.667 0.881 2.050", "H 0.763 0.636 4.037", "H -0.495 -1.296 3.185", "H 0.606 -1.877 -0.188", "H -1.567 -1.853 0.339", "H 1.956 1.787 -0.224", "H -0.266 2.241 -0.105", "H 2.552 0.354 -1.365", "H 2.934 1.031 0.724"], "saddle 4": ["O -2.250 0.693 -0.384", "In -0.202 0.841 -0.729", "O -0.177 0.101 -2.670", "O 0.337 -1.079 0.308", "Sb 1.536 2.692 0.354", "Br 3.496 1.542 3.272", "O -2.165 -2.055 -0.132", "O 0.950 -0.681 2.895", "O -1.369 -2.288 -2.792", "H -2.499 1.211 0.396", "H 0.712 0.156 -3.053", "H -0.501 -1.615 0.288", "H 0.562 -0.930 1.269", "H 0.571 4.055 0.631", "H 2.419 3.259 -0.974", "H 2.596 2.173 1.855", "H -2.391 -1.090 -0.155", "H -1.955 -2.256 -1.075", "H 1.691 -0.057 3.040", "H 0.200 -0.283 3.366", "H -0.692 -2.969 -2.920", "H -0.870 -1.421 -2.787"], "intermediate 3": ["O 1.882 1.347 0.076", "In -0.002 0.111 0.686", "O -1.855 -0.894 0.767", "O 0.037 -0.157 -1.590", "Sb 1.742 -2.260 0.904", "Br 0.703 2.980 -2.537", "O -1.155 2.022 0.060", "O 0.300 0.923 2.584", "O -2.387 -1.255 -1.785", "H 2.163 1.918 0.810", "H -1.741 -1.732 1.241", "H 0.169 0.686 -2.080", "H -0.859 -0.511 -1.856", "H 1.077 -3.710 1.470", "H 3.092 -2.187 1.923", "H 2.504 -2.855 -0.485", "H -0.727 2.487 -0.698", "H -1.182 2.671 0.783", "H -2.320 -1.169 -0.784", "H -0.039 0.300 3.244", "H 1.707 1.956 -0.683", "H -3.111 -0.668 -2.049"], "saddle 5": ["O 1.972 1.148 -1.302", "In 0.266 1.058 0.281", "O -1.298 0.882 2.006", "O 1.440 2.338 1.435", "Sb 1.159 -1.569 0.988", "Br -1.497 -0.916 -1.530", "O -2.793 -1.299 1.526", "O -0.894 2.356 -0.834", "O 1.391 -0.673 -3.180", "H 2.824 0.913 -0.901", "H -1.911 0.102 1.897", "H -1.872 1.665 2.037", "H -2.565 -1.361 0.574", "H 0.011 -2.640 1.597", "H 2.387 -1.737 2.138", "H 1.801 -2.473 -0.282", "H 1.220 2.220 2.370", "H -3.751 -1.146 1.543", "H 1.835 0.497 -2.047", "H -1.472 1.812 -1.392", "H 0.486 -0.870 -2.855", "H 1.263 -0.307 -4.069"]}, "notes_on_the_results": {"doubts": ["For saddle 1: the surface is so flat that the vibrations don't confirm it as a saddle."]}, "run_times": ["search by a learned potential (OrbMol-v2) plus a model of solvation, 7 runs (11 to 22 atoms): 65 to 1,593 s each on 16 vCPUs (AMD EPYC, Intel Xeon).", "convergence of saddles, with the descents to their ends, by B3LYP-D4 in C-PCM water, in PySCF, 13 runs (22 atoms): 125 to 2,383 s each on 8 vCPUs (AMD EPYC, Intel Xeon).", "relaxation of the lowest candidates by B3LYP-D4 in C-PCM water, in PySCF, 9 runs (22 atoms): 252 to 558 s each on 8 vCPUs (AMD EPYC, Intel Xeon).", "vibrations by B3LYP-D4 in C-PCM water, in PySCF, 15 runs (22 atoms): 649 to 1,189 s each on 16 vCPUs (AMD EPYC, Intel Xeon).", "def2-TZVPD single points in PySCF, in four functionals in SMD water, and in ωB97M-V also in C-PCM and a vacuum, 22 runs (2 to 22 atoms): 16 to 1,228 s each on 4 vCPUs (AMD EPYC, Intel Xeon).", "relaxation of the lowest candidates by B3LYP-D4 in C-PCM water, in PySCF, 5 runs (2 to 11 atoms): 12 to 217 s each on 4 vCPUs (AMD EPYC).", "vibrations by B3LYP-D4 in C-PCM water, in PySCF, 5 runs (2 to 11 atoms): 7 to 268 s each on 4 vCPUs (AMD EPYC, Intel Xeon).", "search by a learned potential (OrbMol-v2) plus a model of solvation, 3 runs (2 to 9 atoms): 12 to 212 s each on 4 vCPUs (AMD EPYC)."]}